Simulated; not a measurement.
{"material": "amorphous Ge₃₁Se₆₃Te₆", "family": "infrared chalcogenide glasses", "design": {"base": "Se", "second": "Ge", "second_percent": 31, "third": "Te", "third_percent": 6, "fourth": null, "fourth_percent": 0}, "nominal_atomic_percent": {"Ge": 31.0, "Se": 63.0, "Te": 6.0}, "method": "A learned potential (a NEP) cooled 6 melts of about 100 atoms (starting temperature 1200 K) at 0.7 K/ps, under 0.3 GPa, and another, PET-MAD, annealed them. r²SCAN+rVV10 then relaxed each glass's atoms and volume at 0 K. The melts were cooled under a load, which was chosen to bring six trial glasses near their measured densities. So fast a quench leaves more disorder than a real glass has, and the composition may really crystallise or unmix. VASP then calculated the cells in r²SCAN+rVV10 at one k-point, without spin. A cell counts as relaxed if no force is over 0.15 eV/Å. A learned potential proposes how the ions follow a strain or a field, and directions in which it slides are pinned. That can leave one cell's modulus a fifth too high. The moduli are Voigt's averages, an upper bound. Neighbours are counted within 0.4 Å of the sum of their covalent radii but not across four-membered rings, and their means are over the atoms. The mean bond length averages each kind of bond's median. The formation energy is from the elements' crystals and molecules, whose runs had their own cutoff and k-meshes, with no correction. The electrons' responses are plain r²SCAN's. The spectrum is of independent electrons on a finer mesh, with the empty bands raised by HSE06's shift. Tauc's line is fitted where α is 100,000 to 400,000 per cm. The index is at 1550 nm, from that spectrum alone. The index leaves out the defects' absorption, below the Tauc gap or under 0.25 eV in r²SCAN. A nearly gapless cell's index can be a fifth from the others'.", "check_against_measurements": {"summary": "Against measurements on chalcogenide films and glasses, this method's mean error, and its root-mean-square error in a change, were: density 3% low and 4% (32 cases, and 1 with no value); Young's modulus 14% low and 20% (32 cases); index 7% high and 11% (18 cases); dielectric constant κ 4% high and 24% (8 cases, and 2 with no value); Tauc gap 22% low and 29% (27 cases). Over amorphous materials of all sorts, they were 1% high and 2% for 50 bond lengths, and 1% high and 13% for 53 coordination numbers. Between like materials the Tauc gap did no better than predicting no change. There were too few cases to judge dielectric constant κ. No formation energy or thermal conductivity was compared.", "properties": {"density": {"bar": "met", "least_change_taken_as_resolved": "10%"}, "Young's modulus": {"bar": "missed, with an error in a change of 20%, against a bar of 13% and 44% for predicting no change", "least_change_taken_as_resolved": "22%"}, "refractive index": {"bar": "missed, with an error in a change of 11%, against a bar of 3.5% and 22% for predicting no change", "least_change_taken_as_resolved": "13%"}, "mean bond length": {"bar": "missed, with an error in a change of 2.7% among films, against a bar of 2% and 22% for predicting no change", "least_change_taken_as_resolved": "4%"}, "mean coordination number": {"bar": "missed, with an error in a change of 13% (15% among films), against a bar of 10% and 69% for predicting no change", "least_change_taken_as_resolved": "17%"}}, "failed": {"Tauc gap, between like materials": "an error in a change of 29%, against a bar of 9% and 24% for predicting no change"}}, "remarks": ["Tauc's line is fitted to the cells' mean r²SCAN spectrum of independent electrons, raised by that much, where α is 100,000 to 400,000 cm⁻¹."], "density_g_per_cm3": {"mean": 4.221, "standard_error": 0.044, "cells": 6}, "youngs_modulus_gpa": {"mean": 15.139, "standard_error": 0.984, "cells": 6}, "refractive_index": {"mean": 2.588, "standard_error": 0.037, "cells": 4}, "static_dielectric_constant": {"mean": 9.439, "standard_error": 0.612, "cells": 4}, "tauc_gap_ev": {"mean": 1.378, "standard_error": 0.133, "cells": 4}, "mean_coordination": {"mean": 2.623, "standard_error": 0.006, "cells": 6}, "mean_bond_length_angstrom": {"mean": 2.402, "standard_error": 0.002, "cells": 6}, "formation_energy_ev_per_atom": {"mean": -0.167, "standard_error": 0.003, "cells": 6}, "reuss_lower_bound_on_youngs_modulus_gpa": 13.183, "neighbours": {"Ge": {"Ge": {"number": 0.022, "median_distance_angstrom": 2.523}, "Se": {"number": 3.737, "median_distance_angstrom": 2.384}, "Te": {"number": 0.177, "median_distance_angstrom": 2.604}}, "Se": {"Ge": {"number": 1.839, "median_distance_angstrom": 2.384}, "Se": {"number": 0.101, "median_distance_angstrom": 2.364}, "Te": {"number": 0.09, "median_distance_angstrom": 2.551}}, "Te": {"Ge": {"number": 0.917, "median_distance_angstrom": 2.604}, "Se": {"number": 0.944, "median_distance_angstrom": 2.551}, "Te": {"number": 0.222, "median_distance_angstrom": 2.735}}}, "spectrum": {"note": "Near and below the gap it includes the defect states that so fast a quench leaves.", "photon_energy_ev": [0.4, 0.9, 1.4, 1.9, 2.4, 2.9, 3.4, 3.9, 4.4], "epsilon_2": [0.0, 0.0, 0.131, 1.731, 2.608, 4.566, 5.615, 5.317, 5.551]}, "notes_on_the_results": {"remarks": ["HSE06's highest filled and lowest empty levels at Γ, which may be a defect's, lie 1.34, 1.17, 1.44, 1.57 eV apart in the cells. It puts the six levels on each side of the gap 0.54 eV further apart, on average, than r²SCAN does.", "The cells' own indices are 2.674, 2.617, 2.554, 2.504, and those cells' mean density is 4.254 g/cm³."]}, "run_times": ["melt and quench on a learned NEP in LAMMPS, and an anneal on PET-MAD-S 1.6, 6 runs (100 atoms): 1,146 to 5,193 s each on 4 vCPUs (AMD EPYC, Intel Xeon).", "r²SCAN+rVV10 relaxation in VASP, 6 runs (100 atoms): 609 to 1,666 s each on 16 vCPUs (AMD EPYC, Intel Xeon).", "r²SCAN response to a field in VASP, 4 runs (100 atoms): 1,063 to 2,547 s each on 16 vCPUs (AMD EPYC, Intel Xeon).", "r²SCAN+rVV10 force constants in VASP, 4 runs (100 atoms): 454 to 828 s each on 16 vCPUs (AMD EPYC, Intel Xeon).", "r²SCAN+rVV10 elastic constants in VASP, 6 runs (100 atoms): 857 to 1,342 s each on 16 vCPUs (AMD EPYC).", "HSE06 levels in VASP, 4 runs (100 atoms): 148 to 234 s each on 16 vCPUs (AMD EPYC, Intel Xeon).", "r²SCAN optical spectrum in VASP, 4 runs (100 atoms): 426 to 684 s each on 16 vCPUs (AMD EPYC, Intel Xeon)."]}